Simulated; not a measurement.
{"formula": "Hf2Ru3Sb2", "space_group": "R3m", "property": "electric field gradients and quadrupole couplings", "method": {"name": "r²SCAN", "program": "dft", "known_error": "In our tests on 74 crystals, 83 quadrupole couplings of various elements lay typically 10% from the measured ones, and within 25% four times in five, though small ones can be far off."}, "notes": ["The gradients are for atoms at rest. Vzz is the tensor's principal value of largest size. A coupling is the size of eQVzz/h, for the isotope's tabulated quadrupole moment Q (Stone, IAEA, INDC(NDS)-0833, 2021). A site's number counts its element's sites in the structure's order.", "Spin–orbit coupling is left out, which can move the gradients at and beside Hf and Sb. In our tests it moved some heavy elements' by next to nothing, and Bi's in Bi₂Se₃ by over half."], "caution": "The crystal's structure or ground state is in some doubt; see the notes after the results.", "structure": {"cell": {"a": 4.481, "c": 21.853}, "sites": [["Hf", "3a", 0, 0, 0], ["Hf", "3a", 0, 0, 0.4928], ["Ru", "3a", 0, 0, 0.1245], ["Ru", "3a", 0, 0, 0.6189], ["Ru", "3a", 0, 0, 0.8731], ["Sb", "3a", 0, 0, 0.2517], ["Sb", "3a", 0, 0, 0.7433]], "relaxed_in": "r²SCAN", "starting_structure": "a calculated one from the Open Quantum Materials Database"}, "values": {"sites": {"Hf1": {"Vzz_1e21_V_per_m2": -24.5, "asymmetry": 0.0, "isotope": "177Hf", "quadrupole_coupling_size_MHz": 2000, "highest_NQR_line_MHz": 429}, "Hf2": {"Vzz_1e21_V_per_m2": 21.8, "asymmetry": 0.0, "isotope": "177Hf", "quadrupole_coupling_size_MHz": 1777, "highest_NQR_line_MHz": 381}, "Ru1": {"Vzz_1e21_V_per_m2": 5.01, "asymmetry": 0.0, "isotope": "101Ru", "quadrupole_coupling_size_MHz": 55.7, "highest_NQR_line_MHz": 16.7}, "Ru2": {"Vzz_1e21_V_per_m2": -2.63, "asymmetry": 0.0, "isotope": "101Ru", "quadrupole_coupling_size_MHz": 29.3, "highest_NQR_line_MHz": 8.78}, "Ru3": {"Vzz_1e21_V_per_m2": -0.7, "asymmetry": 0.0, "isotope": "101Ru", "quadrupole_coupling_size_MHz": 7.74, "highest_NQR_line_MHz": 2.32}, "Sb1": {"Vzz_1e21_V_per_m2": 7.12, "asymmetry": 0.0, "Vzz_axis": "along c (towards a neighbouring Ru)", "isotope": "121Sb", "quadrupole_coupling_size_MHz": 93.4, "highest_NQR_line_MHz": 28.0}, "Sb2": {"Vzz_1e21_V_per_m2": -2.38, "asymmetry": 0.0, "Vzz_axis": "along c (towards a neighbouring Ru)", "isotope": "121Sb", "quadrupole_coupling_size_MHz": 31.3, "highest_NQR_line_MHz": 9.38}}}, "ground_state": {"method": "r²SCAN", "program": "dft", "energy_above_hull_meV_per_atom": 0, "magnetic_order": "none"}, "notes_on_the_results": {"notes": ["By Löwdin's projections, Sb1's p orbital along the axis of Vzz holds 1.09 electrons, and the two across it 1.13 each on average; Sb2's p orbital along the axis of Vzz holds 1.17 electrons, and the two across it 1.16 each on average. These counts move charge from anions to cations, so they compare only between sites with like neighbours, and to about 0.03 electron. In our tests an imbalance of under 0.2 electron followed the gradient poorly.", "The remaining notes are on the crystal's structure and ground state.", "Without spin–orbit coupling, a narrow gap in r²SCAN of a compound of Sb, Te, Hg or Tl can be too wide as well as too narrow."]}, "run_times": {"this_property": ["r²SCAN single point with electric field gradients (7 atoms, 338 k-points): 19 s on 4 vCPUs (AMD EPYC).", "r²SCAN single point (7 atoms, 338 k-points): 24 s on 4 vCPUs (AMD EPYC).", "Together these used 2.9 vCPU-minutes."]}}